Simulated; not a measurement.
{"formula": "FeCr2Se4", "space_group": "C2/m", "property": "surface energy and band edges", "of": {"face": "(1 0 0)", "termination": "half a plane of Fe, with Se at 1.45 Å beneath it as cut"}, "method": {"name": "r²SCAN on a slab", "program": "dft", "known_error": "Magnets with a gap are untested, and on ten faces of other crystals ionisation energies were on average 0.8 eV too low in r²SCAN and 0.4 eV off in HSE06, and up to 1.7 and 1.1 too low."}, "notes": ["The slab was started in the crystal's magnetic order, and no other was tried at the face.", "The moments are sizes, for each element's outermost atoms, however deep those lie. Each is within a sphere whose radius is about 0.4 of its atom's shortest bond, so a change in that bond at the face changes the value by that alone.", "The cut leaves half of one plane on each side, and a face that ends in a whole plane can have very different values.", "The cut breaks 13.1 Fe–Se (2.56 to 2.63 Å) bonds per nm², for the two new faces together.", "The slab's atoms weren't shaken in DFT, so any distortion that orders the orbitals at the face may have been missed. In our tests with a U on six faces whose ions have a choice of orbitals, shaking lowered two surface energies, by 12 and 23%.", "The slab is bare and stoichiometric. A learned potential (PET-OMat) chose its cut and starting positions, from which r²SCAN relaxed it, with its middle held. A reconstruction may have been missed.", "The remaining notes are on the crystal's structure and ground state.", "r²SCAN's large moments can open a gap in a chalcogenide or pnictide of Fe, Co or Ni that is really a metal, as FeSe is, though a real gap may also be over twice as wide.", "r²SCAN can choose the wrong magnetic order, or give one to a crystal that really has none."], "caution": "The crystal's structure or ground state is in some doubt; see the notes after the results.", "values": {"surface_energy_J_per_m2": 0.56, "ionisation_energy_eV": 4.47, "electron_affinity_eV": 4.03, "gap_at_face_eV": 0.44, "tensile_surface_stress_averaged_over_directions_N_per_m": -0.3, "outer_atoms_move_out_from_slab_middle_A": {"Fe": -0.55}, "moment_within_spheres_of_topmost_atoms_μB": {"Fe": 3.15, "Cr": 2.8}, "their_moment_within_spheres_in_the_crystal_μB": {"Fe": 3.4, "Cr": 2.86}}, "structure": {"cell": {"a": 13.468, "b": 3.65, "c": 6.29, "beta": 118.41}, "sites": [["Fe", "2a", 0, 0, 0], ["Cr", "4i", 0.2563, 0, 0.2374], ["Se", "4i", 0.1228, 0, 0.7909], ["Se", "4i", 0.3643, 0, 0.7028]], "relaxed_in": "r²SCAN", "starting_structure": "a calculated one from the Materials Project", "slab": {"atoms": 84, "thickness_A": 17.8, "surface_cell": {"a": 7.3, "b": 12.58, "gamma": 90.0}}}, "ground_state": {"method": "r²SCAN", "program": "dft", "energy_above_hull_meV_per_atom": 23, "magnetic_order": "antiferromagnetic"}, "notes_on_the_results": {"notes": ["A calculation of the band edges in HSE06 failed.", "Another cut of this face gives 0.7 J/m².", "The remaining notes are on the crystal's structure and ground state.", "Against the structure on which the magnetic orders were first compared, the lowest one's relaxation strains the crystal by up to 2.0% and shifts atoms by up to 0.06 Å."]}, "run_times": {"this_property": ["The learned potential PET-OMat, first guess at the structure, which DFT may not use (14 atoms): 11 s on 4 vCPUs (AMD EPYC).", "The learned potential PET-OMat, screening and relaxations of candidate slabs, 3 runs (at most 96 atoms): from 55 s (1 face) to 3.4 min (16 faces) on 16 vCPUs, summing to 5.3 min.", "r²SCAN relaxation in a fixed cell, 11 runs (spin-polarised, cell with vacuum): from 35 s (28 atoms, 14 k-points, 5 steps) to 8.0 min (70 atoms, 8 k-points, 5 steps) on 16 vCPUs, summing to 26 min.", "r²SCAN single point, 20 runs (spin-polarised): from 17 s (14 atoms, 150 k-points) to 10 min (70 atoms, 15 k-points, cell with vacuum) on 16 vCPUs (AMD EPYC), summing to 40 min.", "r²SCAN single point with band energies, 6 runs (spin-polarised): from 14 s (14 atoms, 100 k-points, bands at 1 k-point) to 13 min (70 atoms, 15 k-points, bands at 17 k-points, cell with vacuum) on 16 vCPUs (AMD EPYC), summing to 32 min.", "r²SCAN single point with band energies (14 atoms, 36 k-points, bands at 1 k-point, spin-polarised): 18 s on 4 vCPUs (AMD EPYC).", "HSE06 single point with band energies (14 atoms, 36 k-points, bands at 7 k-points, spin-polarised): 87 s on 16 vCPUs (AMD EPYC).", "HSE06 single point (28 atoms, 10 k-points, spin-polarised, cell with vacuum): 79 min on 16 vCPUs (AMD EPYC).", "HSE06 single point (42 atoms, 6 k-points, spin-polarised, cell with vacuum): 2.8 h on 32 vCPUs (AMD EPYC).", "HSE06 single point, unfinished (28 atoms, 12 k-points, spin-polarised, cell with vacuum): 5.0 h on 16 vCPUs (AMD EPYC).", "HSE06 single point, unfinished (42 atoms, 6 k-points, spin-polarised, cell with vacuum): 5.0 h on 32 vCPUs (AMD EPYC).", "HSE06 single point, with its SCF unconverged, 4 runs (6 k-points, spin-polarised, cell with vacuum): from 8.8 min (42 atoms) to 36 min (56 atoms) on 32 vCPUs (AMD EPYC), summing to 89 min.", "Together these used 427 vCPU-hours.", "These runs were for 5 cuts of its faces together."]}}